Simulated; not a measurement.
{"formula": "InAlP2", "space_group": "P-4m2", "property": "a dopant's or impurity's charge states, levels and formation energy", "of": {"defect": "Y on Al's site"}, "series": ["Guests on Al's site in InAlP2 (P-4m2)", "Y on Al's site in different crystals"], "results": {"r²SCAN": {"method": {"name": "r²SCAN supercell at one k-point, searched from several starting structures in PBEsol, corrected for its size, and set against HSE06's band edges, with the energies of the states that are stable or nearly so from a larger supercell of 96 atoms", "program": "VASP 6.6.1 for the supercells and the alignment of the band edges, and our DFT code for the host's permittivities, gap in HSE06 and competing phases, with our own scripts for the search, the relaxations and the size correction", "known_error": "As it's run here, against 16 measured levels of s and p elements on a site (12 in Si or Ge), this method was 0.09 eV off on average, or 7% of the gap (34% at worst), where guessing mid-gap is 31% off. That passed our mark. It gave no value for 2 more. The tests of the method as it's run here weren't blind: the calculation, and our rules for which values count, were refined after results on those cases had been seen, though nothing was fitted to them. Formation energies were checked only for 8 interstitial 3d metals in Si, and were 0.43 eV (16%) from measured ones on average, and mostly too low.", "formation_energies": "They are VASP's, all raised by 0.01 eV, which is our DFT code's difference from it on single points at a charge of 0, each with its own elements. That is because VASP's PAW files here are lighter."}, "values": {"host_band_gap_in_HSE06_eV": 2.27, "stable_charges": [0], "transition_levels": [], "formation_energy_with_fermi_level_at_valence_band_top_eV": {"0": 1.75}, "formation_energy_with_fermi_level_in_mid_gap_eV": 1.75, "growth_for_these_energies": {"favours_the_defect": "most", "chemical_potentials_from_elements_at_0_K_eV": {"Y": -3.71, "Al": -1.45}, "in_equilibrium_with": ["the phases into which the crystal would decompose, in its place", "solid AlP from the Materials Project", "solid YP from the Materials Project"]}}, "bader_charges": {"method": "Bader's partition of r²SCAN's density in our DFT code, on VASP's structures and spins, in units of e. They are usually much smaller than formal charges.", "by_the_cell's_charge": {"0": {"guest": 1.85, "atom_that_it_replaces": 2.2, "nearest_neighbours": [{"element": "P", "count": 4, "mean_charge": -1.51, "in_the_perfect_crystal": -1.59}]}}}, "second_code": {"method": "Our DFT code repeated the stable states in r²SCAN as single points on VASP's structures and spins, with its own PAW files and its own energies of the elements. It then searched each for a lower electronic state, with the spin free and the atoms held. The structures, the band edges, any change in a larger supercell and any hydrogen-like estimate are taken from the first calculation, so those aren't checked.", "formation_energy_from_the_elements_in_mid_gap": {"VASP_eV": -0.51, "dft_eV": -0.51, "difference_as_percent": 1.4}, "search_by_charge": {"0": "It found no state more than 0.05 eV lower."}}}, "HSE06": {"method": {"name": "HSE06 supercell at one k-point, with the atoms relaxed from where r²SCAN left them after a search in PBEsol, and corrected for its size, with r²SCAN's changes of energy in a larger supercell of 96 atoms", "program": "Our DFT code, after the semilocal runs in VASP 6.6.1, with our own scripts for the search, the relaxations and the size correction", "known_error": "As it's run here, against 18 measured levels of s and p elements on a site (13 in Si or Ge), this method was 0.08 eV off on average, or 9% of the gap (36% at worst), and mostly too high, where guessing mid-gap is 32% off. That passed our mark. The tests of the method as it's run here weren't blind: the calculation, and our rules for which values count, were refined after results on those cases had been seen, though nothing was fitted to them."}, "values": {"host_band_gap_eV": 2.27, "stable_charges": [0], "transition_levels": []}}, "DD-RSH-CAM": {"method": {"name": "DD-RSH-CAM supercell at one k-point, with the atoms relaxed from where r²SCAN left them after a search in PBEsol, and corrected for its size, with r²SCAN's changes of energy in a larger supercell of 96 atoms", "program": "Our DFT code, after the semilocal runs in VASP 6.6.1, with our own scripts for the search, the relaxations and the size correction", "known_error": "As it's run here, against 16 measured levels of s and p elements on a site (13 in Si or Ge), this method was 0.10 eV off on average, or 10% of the gap (42% at worst), and mostly too high, where guessing mid-gap is 31% off. That passed our mark. It gave no value for 2 more. The tests of the method as it's run here weren't blind: the calculation, and our rules for which values count, were refined after results on those cases had been seen, though nothing was fitted to them."}, "values": {"host_band_gap_eV": 2.38, "stable_charges": [0], "transition_levels": []}}}, "agreement": "The functionals r²SCAN, HSE06 and DD-RSH-CAM agree that this defect stays neutral, with no donor or acceptor level. These results aren't independent: the hybrids start from r²SCAN's structures and spins, or from each other's, and try no other charge, and r²SCAN takes HSE06's band edges.", "formation_energy_from_the_elements_in_mid_gap": {"about": "The guest comes from its element at 0 K, and any atom that it replaces returns to its own, so no compound limits their chemical potentials. The Fermi level is in the middle of HSE06's gap, and each method has its own lowest charge there. The elements have r²SCAN's structures and magnetic orders in each method, but for weak moments and moves worth under 0.05 eV, and any change that r²SCAN found in a larger supercell is added in each. Unless it's noted otherwise, the r²SCAN and rev-vdW-DF2 values are VASP's, shifted by our DFT code's difference from it on single points in r²SCAN. The HSE06 value comes from the same code and supercells as its levels, with no dispersion forces. The rev-vdW-DF2 value comes from single points in VASP on r²SCAN's structures and spins, at each charge within 0.5 eV of the lowest in r²SCAN. HSE06's and rev-vdW-DF2's formation energies haven't been checked against measurements. HSE06's value rests on elemental Y, and a hybrid is poorly suited to a metal with partly filled d bands.", "r²SCAN": {"program": "VASP, shifted towards our DFT code", "charge": 0, "energy_eV": -0.51}, "HSE06": {"program": "our DFT code", "charge": 0, "energy_eV": -0.5, "by_charge_with_fermi_level_at_valence_band_top_eV": {"0": -0.5}}, "rev-vdW-DF2": {"program": "VASP, shifted towards our DFT code", "charge": 0, "energy_eV": -0.21}, "agreement": {"on_the_sign": "they agree", "spread_eV": 0.3, "spread_as_percent_of_the_mean_size": 74}}, "explaining_quantities": {"about": "These are for the first supercell, and the charges that came out stable, except those whose energy is only an estimate. Each functional relaxes from the last one's structure, and stops once it's predicted to gain under 8 meV more (16 in r²SCAN, after its first step), so distances may be a few hundredths of an Å off its own minimum, or still the last one's. One k-point can split bonds that should be equal, by as much as 6% for a soft centre in a narrow gap, and so a splitting of that size doesn't show a real distortion. A guest's move off its site may be false too. Orbitals are Kohn–Sham ones at the supercell's one k-point, which misses the band edges, and count from that functional's own valence-band top with no correction for the cell's charge, so they aren't transition levels. The nearest atoms needn't all be bonded.", "host_band_edges_on_r²SCAN's_structure_with_the_mean_potentials_aligned": {"r²SCAN": {"valence_band_top_eV": 0.0, "conduction_band_bottom_eV": 1.92}, "HSE06": {"valence_band_top_eV": -0.27, "conduction_band_bottom_eV": 2.0}}, "host_static_permittivity_in_r²SCAN_principal_values": [10.9, 10.9, 11.0], "r²SCAN": {"moments_and_shares": "within VASP's atomic spheres", "nearest_atoms_of_the_replaced_atom_Å": {"P": [2.39, 2.39, 2.39, 2.39]}, "by_charge": {"0": {"no_atom_moved_in_this_functional": true, "nearest_atoms_Å": {"P": [2.65, 2.66, 2.66, 2.66]}, "guest_off_its_site_Å": 0.02, "largest_move_of_a_host_atom_Å": 0.28, "the_cell's_moment_μB": 0, "highest_filled_orbital": {"eV": -0.36, "percent_on_the_guest": 7}, "lowest_empty_orbital": {"eV": 2.18, "percent_on_the_guest": 8}}}}, "HSE06": {"moments_and_shares": "Hirshfeld's and Voronoi's, in our DFT code", "nearest_atoms_of_the_replaced_atom_Å": {"P": [2.39, 2.39, 2.39, 2.39]}, "by_charge": {"0": {"nearest_atoms_Å": {"P": [2.67, 2.67, 2.67, 2.68]}, "guest_off_its_site_Å": 0.01, "largest_move_of_a_host_atom_Å": 0.29, "the_cell's_moment_μB": 0, "highest_filled_orbital": {"eV": -0.41, "percent_on_the_guest": 2}, "lowest_empty_orbital": {"eV": 2.56, "percent_on_the_guest": 3}}}}, "DD-RSH-CAM": {"moments_and_shares": "Hirshfeld's and Voronoi's, in our DFT code", "nearest_atoms_of_the_replaced_atom_Å": {"P": [2.39, 2.39, 2.39, 2.39]}, "by_charge": {"0": {"nearest_atoms_Å": {"P": [2.67, 2.67, 2.67, 2.67]}, "guest_off_its_site_Å": 0.01, "largest_move_of_a_host_atom_Å": 0.29, "the_cell's_moment_μB": 0, "highest_filled_orbital": {"eV": -0.4, "percent_on_the_guest": 2}, "lowest_empty_orbital": {"eV": 2.68, "percent_on_the_guest": 3}}}}}, "structure": {"host": {"relaxed_in": "r²SCAN", "relaxed_by": "our DFT code", "cell": {"a": 4.016, "c": 5.694}, "sites": [["In", "1a", 0, 0, 0], ["Al", "1c", 0.5, 0.5, 0.5], ["P", "2g", 0, 0.5, 0.2724]], "starting_structure": "a calculated one, made by putting other elements into a structure from the Materials Project or the Crystallography Open Database and relaxing it with the learned potential PET-OMat"}, "defect_in_r²SCAN": {"supercell_vectors_Å": [[-4.016, -8.033, -5.694], [4.016, -8.033, 5.694], [-8.033, 4.016, 5.694]], "the_16_nearest_atoms_from_the_guest_by_charge_Å": {"0": [["P", 0.0, -2.22, 1.45], ["P", 0.0, 2.24, 1.43], ["P", -2.24, 0.01, -1.43], ["P", 2.24, 0.02, -1.43], ["Al", 0.02, -4.06, 0.01], ["In", 2.04, -2.02, -2.89], ["In", 2.05, -2.03, 2.89], ["Al", -0.03, 4.08, 0.0], ["In", -2.05, -2.02, 2.9], ["In", -2.06, -2.03, -2.9], ["In", 2.03, 2.06, -2.9], ["In", 2.04, 2.07, 2.89], ["In", -2.06, 2.06, 2.89], ["Al", 4.1, 0.04, 0.01], ["In", -2.05, 2.05, -2.91], ["Al", -4.12, 0.0, -0.04]]}}}, "notes": {"on all the methods": ["Charges from +2 to −2 were calculated, in a supercell of 48 atoms whose images lie 10.6 Å apart. There, at one mean-value k-point, away from Γ, VASP relaxed 21 defect structures with PBEsol, and then, with r²SCAN, the best at each charge that the defect held. A relaxation stops, often at its first step in the second functional, once it is predicted to gain under 4 meV more in the first or 8 meV in the second (16 after its first step), and that gain is counted. One that runs out of steps may have up to 50 meV left. The size correction (after Kumagai and Oba) uses a static permittivity of 10.9 to 11.0 by axis. Of the structures in PBEsol, 4 began from random distortions, at a charge of 0. Where PBEsol left other forms near the best there, the lowest few were relaxed in r²SCAN too. That stage found no clearly lower state that is counted.", "An electron that might trap itself beside it wasn't sought.", "Only the nearest neighbours are listed, so longer bonds may be left out.", "Every value leaves out spin–orbit coupling, which in r²SCAN narrows the host's gap by 0.05 eV (3%).", "The host was relaxed with its symmetry kept. On a coarser k-mesh that both codes took, VASP's gap with the supercell's PAW files differs from our DFT code's in HSE06 by +0.003 eV (+0.1%), and in DD-RSH-CAM by +0.011 eV (+0.5%).", "DD-RSH-CAM's share of exact exchange comes from the electronic permittivity in r²SCAN, and wasn't made self-consistent. Fitted to the screening in the random-phase approximation on r²SCAN's bands, its inverse range is 1.22 Å⁻¹.", "The search can still miss a lower structure. In 91 settled defects of a random sample, twelve further random starting structures at each charge that they held lowered the least energy at some Fermi level by over 0.1 eV in 11, in r²SCAN's first supercell. The median of those falls was 0.4 eV (17% of the gap), and the largest 1.9 eV. Counting unstable charges too, 27 of 424 states fell by over 0.1 eV. This record's values include no such further random structures.", "To scale any error here, 0.1 eV is 4.4% of this crystal's gap in HSE06. The tests and other runs of ours that the methods' notes cite mostly used earlier builds of the programs."], "on r²SCAN": ["Aligned by the mean electrostatic potential, HSE06's valence-band top lies 0.27 eV below r²SCAN's, and its conduction-band bottom 0.08 eV above r²SCAN's, whose gap is 1.92 eV with the supercell's settings. Unless it is said below, a deep level stays put while those edges move, so its depth changes by that edge's shift.", "With r²SCAN, VASP also relaxed the states that are stable or nearly so in a larger supercell, of 96 atoms whose images lie 13.9 Å apart, and corrected them likewise. That changed their energies by +0.04 eV at 0. The results include those changes, while the structures are the first cell's. Any other charge takes the change of the nearest one that was repeated. Counting from the valence-band top, the first cell alone gave no level in the gap.", "The defect is neutral at every Fermi level, with no level in the gap.", "At a charge of 0, it has 4 P at 2.66 Å, where Al had 4 P at 2.39 Å.", "These energies put the crystal 14 meV per atom above its competing phases of other formulas, which is within the functional's error, so it is taken as level with them, which narrows the chemical potentials' range or fixes them.", "With the Fermi level at the valence-band top, the formation energy is 3.50 eV at a charge of +2. By these runs that charge is never stable, and in a larger cell the defect may not keep it.", "The chemical potentials rest on energies at 0 K in r²SCAN, by our DFT code, of the elements, the host and any competing phases, each relaxed within its symmetry and searched for lower magnetic states in small cells. Those phases were picked from lists of known and predicted crystals by earlier calculations and learned potentials' estimates, so one may have been missed. Unmeasured cells that seem to be only the host with a little of the guest weren't counted.", "The formation energy depends only on the difference between the two chemical potentials, and other pairs may give the same."], "on HSE06": ["Our DFT code then relaxed the perfect cell and two of the defect's structures in HSE06, on the same lattice. The perfect cell's atoms hardly moved. The valence-band top and the gap of 2.27 eV are HSE06's by our DFT code for the crystal's own cell, whose atoms were relaxed likewise, but on a k-mesh and with its symmetry kept. That hardly changed the gap.", "At each structure's end our DFT code searched for a lower electronic state, with the net spin free. The atoms were held in that search, so it can miss a state that is lower only once they have moved. For the states that count it found none more than 0.03 eV lower.", "With r²SCAN, VASP also relaxed the states that are stable or nearly so in a larger supercell, of 96 atoms whose images lie 13.9 Å apart, and corrected them likewise. That changed their energies by +0.04 eV at 0. HSE06 wasn't run in that cell, and its energies at those charges are given the same changes. Any other charge takes the change of the nearest one that was repeated.", "The defect is neutral at every Fermi level, with no level found in the gap. No positive state was found to be stable in the gap. No negative state was found to be stable in the gap.", "Counting from the valence-band top, the study from r²SCAN's energies, in the same gap, has no level in the gap.", "At a charge of 0, it has 4 P at 2.67 Å, where Al had 4 P at 2.39 Å.", "The defect's own relaxation in HSE06 gained 0.02 eV at +2 and 0.00 eV at 0."], "on DD-RSH-CAM": ["Our DFT code then relaxed the perfect cell and two of the defect's structures in DD-RSH-CAM, on the same lattice. The perfect cell's atoms moved by up to 0.01 Å, which gained 0.00 eV, and the defect's structures were given the same moves beforehand. The valence-band top and the gap of 2.38 eV are DD-RSH-CAM's by our DFT code for the crystal's own cell, whose atoms were relaxed likewise, but on a k-mesh and with its symmetry kept. That hardly changed the gap. DD-RSH-CAM's share of exact exchange falls from 100% at short range to 12% at long range, which is the inverse of the crystal's electronic permittivity, and is half way between at 0.4 Å.", "At each structure's end our DFT code searched for a lower electronic state, with the net spin free. The atoms were held in that search, so it can miss a state that is lower only once they have moved. For the states that count it found none more than 0.03 eV lower.", "With r²SCAN, VASP also relaxed the states that are stable or nearly so in a larger supercell, of 96 atoms whose images lie 13.9 Å apart, and corrected them likewise. That changed their energies by +0.04 eV at 0. DD-RSH-CAM wasn't run in that cell, and its energies at those charges are given the same changes. Any other charge takes the change of the nearest one that was repeated.", "The defect is neutral at every Fermi level, with no level found in the gap. No positive state was found to be stable in the gap. No negative state was found to be stable in the gap.", "Counting from the valence-band top, the study from r²SCAN's energies, in HSE06's gap of 2.3 eV, has no level in the gap.", "At a charge of 0, it has 4 P at 2.67 Å, where Al had 4 P at 2.39 Å.", "The defect's own relaxation in DD-RSH-CAM gained 0.01 eV at +2 and 0.00 eV at 0."]}, "run_times": ["HSE06 single point, with a search for lower states, in our DFT code (48 atoms): 66 s on 8 vCPUs (AMD EPYC).", "HSE06 relaxation, with a search for lower states, in our DFT code, 3 runs (48 atoms): 31 to 131 s each on 8 vCPUs (AMD EPYC, Intel Xeon).", "HSE06 band edges of the host in our DFT code (4 atoms): 3 s on 16 vCPUs (AMD EPYC).", "HSE06 relaxation of the host's own cell in our DFT code (4 atoms): 10 s on 8 vCPUs (Intel Xeon).", "HSE06 band edges of the host in our DFT code (4 atoms): 5 s on 8 vCPUs (AMD EPYC).", "DD-RSH-CAM single point, with a search for lower states, in our DFT code (48 atoms): 85 s on 8 vCPUs (AMD EPYC).", "DD-RSH-CAM relaxation, with a search for lower states, in our DFT code, 3 runs (48 atoms): 56 to 183 s each on 8 vCPUs (AMD EPYC, Intel Xeon).", "DD-RSH-CAM band edges of the host in our DFT code (4 atoms): 5 s on 16 vCPUs (AMD EPYC).", "DD-RSH-CAM relaxation of the host's own cell in our DFT code (4 atoms): 28 s on 8 vCPUs (Intel Xeon).", "DD-RSH-CAM band edges of the host in our DFT code (4 atoms): 12 s on 8 vCPUs (Intel Xeon).", "HSE06 single point of a reference in our DFT code, 2 runs (1 to 2 atoms): 11 to 20 s each on 8 vCPUs (AMD EPYC).", "r²SCAN single point, with a search for lower states, in our DFT code, 2 runs (48 atoms): 31 to 45 s each on 8 vCPUs (AMD EPYC, Intel Xeon).", "r²SCAN single point of a reference in our DFT code, 2 runs (1 to 2 atoms): 7 to 18 s each on 8 vCPUs (Intel Xeon)."]}